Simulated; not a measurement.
{"formula": "ZrTiZnN", "space_group": "Cmcm", "property": "electric field gradients and quadrupole couplings", "method": {"name": "r²SCAN", "program": "dft", "known_error": "In our tests on 74 crystals, 83 quadrupole couplings of various elements lay typically 10% from the measured ones, and within 25% four times in five, though small ones can be far off."}, "notes": ["The gradients are for atoms at rest. Vzz is the tensor's principal value of largest size. A coupling is the size of eQVzz/h, for the isotope's tabulated quadrupole moment Q (Stone, IAEA, INDC(NDS)-0833, 2021)."], "caution": "Some of these results are doubtful; see the notes after them.", "values": {"sites": {"Zr": {"Vzz_1e21_V_per_m2": 8.09, "asymmetry": 0.95, "isotope": "91Zr", "quadrupole_coupling_size_MHz": 34.4, "highest_NQR_line_MHz": 9.18}, "Ti": {"Vzz_1e21_V_per_m2": -2.47, "asymmetry": 0.62, "isotope": "49Ti", "quadrupole_coupling_size_MHz": 14.8, "highest_NQR_line_MHz": 3.04}, "Zn": {"Vzz_1e21_V_per_m2": 4.63, "asymmetry": 0.13, "isotope": "67Zn", "quadrupole_coupling_size_MHz": 13.7, "highest_NQR_line_MHz": 4.08}, "N": {"Vzz_1e21_V_per_m2": -0.72, "asymmetry": 0.32, "Vzz_axis": "along c (towards a neighbouring Ti)", "isotope": "14N", "quadrupole_coupling_size_MHz": 0.357, "highest_NQR_line_MHz": 0.297}}}, "structure": {"cell": {"a": 3.179, "b": 16.807, "c": 4.174}, "sites": [["Zr", "4c", 0, 0.1089, 0.25], ["Ti", "4c", 0, 0.2855, 0.25], ["Zn", "4c", 0, 0.4596, 0.25], ["N", "4c", 0, 0.7035, 0.25]], "relaxed_in": "r²SCAN", "starting_structure": "a calculated one, made by putting other elements into a structure from the Materials Project or the Crystallography Open Database and relaxing it with the learned potential PET-OMat"}, "ground_state": {"method": "r²SCAN", "program": "dft", "energy_above_hull_meV_per_atom": 0, "magnetic_order": "none"}, "notes_on_the_results": {"notes": ["By Löwdin's projections, N's p orbital along the axis of Vzz holds 1.43 electrons, and the two across it 1.40 each on average. These counts move charge from anions to cations, so they compare only between sites with like neighbours, and to about 0.03 electron. In our tests an imbalance of under 0.2 electron followed the gradient poorly.", "At Zr, Ti and Zn, a coarser mesh of k-points may change the gradient by up to a quarter, or by 0.04 × 10²¹ V/m² where it is small.", "Where the asymmetry is near 1, Vzz's sign and axis say little."]}, "run_times": {"this_property": ["r²SCAN single point with electric field gradients, 2 runs (8 atoms): 13 s (1,600 k-points) and 22 s (3,600 k-points) on 16 vCPUs (AMD EPYC).", "r²SCAN single point (8 atoms, 960 k-points): 35 s on 4 vCPUs (AMD EPYC).", "Together these used 12 vCPU-minutes."]}}